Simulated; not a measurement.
{"series": "N between two crystals of Si-terminated CoSi2(111)", "what_changes": "its amount", "about": "These values are gathered from the members' own records, and the series may have further members that aren't given here. A pair of members is compared in the methods that have both. The methods disagree on it if two put it in opposite orders, each by more than any stated margin, and it's otherwise too close to tell if one is within that margin. Signs are counted likewise. A percentage is null where the mean size is within the margin. Agreement between methods doesn't show that they're right.", "quantities": [{"quantity": "the specific resistance at 300 K, in fΩ m²", "methods_and_checks": ["Landauer transmission at zero bias between perfect leads, by plane-wave DFT, with every method on one structure. The value is 1/G − (1/G₁ + 1/G₂)/2, where G₁ and G₂ are the ballistic conductances of the two leads alone. A join with foreign atoms is in the lowest form that was found with the conductors' faces free to rearrange, and not as a process would leave it. Leads of one conductor are aligned or twinned, so their clean join has no ordinary grain boundary and little or no resistance, whereas two conductors' has its own. Its values can differ twofold between nearly tied forms, or between repeats. This method missed its lab check. On sharp joins of 27 pairs of elemental metals, the main method differed from the resistances measured in cold, mostly sputtered multilayers by a factor of 1.8 on average, with 16 too high, and several off by over threefold. A magnet counted by a quarter of the sum of its two spins' resistances. Without the 4 pairs that mix most in those samples the mean factor was 1.6. Where two pairs' measurements differ by over 75%, it ordered them rightly 83% of the time. Through a layer of h-BN it was many orders of magnitude under the one measurement, whose transferred sheet may not have been in clean contact. We found no usable measurement for a conducting liner, a residue or a compound's join."], "members": [{"member": "about 3 N atoms per nm²", "note": "It has 3.3 per nm². From the bottom up, the repeat's layers of atoms around the N are 5 Si / 5 Co + 5 Si (over 0.8 Å) / 1 Co / 10 Si + 4 Co + 2 N (over 1.9 Å) / 5 Si / 5 Co / 5 Si, with 1.2, 1.2, 1.6, 2.3, 0.7 and 0.8 Å between their mean heights. The plane there that the fewest bonds between the leads' atoms cross has 118% as many as in the lower crystal, counting a bond as fading from 2.37 to 2.65 Å. In r²SCAN, PBEsol and LAK: a crystal's potential in the slab strays from its bulk's by over 0.15 eV somewhere, so the slab may be too short. Other forms, in r²SCAN: 1.08 (0.08 J/m² higher) and 1.14 (0.08 J/m² higher).", "r²SCAN": 1.4, "PBEsol": 1.36, "LAK": 1.45}, {"member": "about 7.5 N atoms per nm²", "note": "It has 8.2 per nm². From the bottom up, the repeat's layers of atoms around the N are 2 Co / 10 Si + 5 Co (over 1.5 Å) / 5 N + 4 Si / 5 Co + 5 Si (over 1.0 Å) / 5 Si, with 1.6, 2.5, 2.0 and 1.1 Å between their mean heights. The plane there that the fewest bonds between the leads' atoms cross has 32% as many as in the lower crystal, counting a bond as fading from 2.37 to 2.65 Å. In r²SCAN, PBEsol and LAK: a crystal's potential in the slab strays from its bulk's by over 0.15 eV somewhere, so the slab may be too short. Other forms, in r²SCAN: 9.56 (0.00 J/m² higher) and 8.01 (0.07 J/m² higher).", "r²SCAN": 6.92, "PBEsol": 6.07, "LAK": 7.56}, {"member": "about 12 N atoms per nm²", "note": "It has 11.4 per nm². From the bottom up, the repeat's layers of atoms around the N are 5 Si / 5 Co + 5 Si (over 1.1 Å) / 1 Co / 8 Si + 7 N (over 2.5 Å) / 3 Co + 1 Si / 5 Co + 4 Si (over 0.8 Å) / 5 Si, with 1.2, 1.1, 1.6, 2.2, 1.2 and 1.1 Å between their mean heights. The plane there that the fewest bonds between the leads' atoms cross has 14% as many as in the lower crystal, counting a bond as fading from 2.37 to 2.65 Å. Other forms, in r²SCAN: 9.84 (0.09 J/m² higher) and 10.1 (0.13 J/m² higher).", "r²SCAN": 10.1, "PBEsol": 8.54, "LAK": 11.7}], "agreement": {"margin": 0.02, "all methods": {"on_each_member's_sign": {"agree": 3, "disagree": 0}, "on_each_pair's_order": {"agree": 3, "disagree": 0}}, "PBEsol against r²SCAN": {"on_each_member's_sign": {"agree": 3, "disagree": 0}, "on_each_pair's_order": {"agree": 3, "disagree": 0}, "mean_difference": -0.817, "mean_absolute_difference_as_percent_of_the_mean_size": 13.3, "mean_absolute_difference_in_changes_between_members_as_percent_of_their_mean_size": 17.5}, "LAK against r²SCAN": {"on_each_member's_sign": {"agree": 3, "disagree": 0}, "on_each_pair's_order": {"agree": 3, "disagree": 0}, "mean_difference": 0.763, "mean_absolute_difference_as_percent_of_the_mean_size": 12.4, "mean_absolute_difference_in_changes_between_members_as_percent_of_their_mean_size": 17.8}}}, {"quantity": "the least work of separation that was found, with the foreign atoms free to take either face, in J/m²", "methods_and_checks": ["Plane-wave DFT, at 0 K, with the other methods as single points. A join with foreign atoms is in the lowest form that was found with the conductors' faces free to rearrange, and not as a process would leave it. Leads of one conductor are aligned or twinned, so their clean join has no ordinary grain boundary and little or no resistance, whereas two conductors' has its own. Its values can differ twofold between nearly tied forms, or between repeats. The work of separation is the least that was found for a cut at the join, with the foreign atoms free to take any place on either face, so a fast crack may need more. The leads' atoms only relax after each such move, though that can rebuild a face. None comes from or goes to the bulk on parting, so the faces keep any vacancies of the join. Works of adhesion missed our lab check, on 12 similar pairs, nearly all with Cu. Clean cells at 0 K differed from the measurements, most of which were made hot, by 99% of their size on average (10 too high)."], "members": [{"member": "about 3 N atoms per nm²", "note": "It has 3.3 per nm². From the bottom up, the repeat's layers of atoms around the N are 5 Si / 5 Co + 5 Si (over 0.8 Å) / 1 Co / 10 Si + 4 Co + 2 N (over 1.9 Å) / 5 Si / 5 Co / 5 Si, with 1.2, 1.2, 1.6, 2.3, 0.7 and 0.8 Å between their mean heights. The plane there that the fewest bonds between the leads' atoms cross has 118% as many as in the lower crystal, counting a bond as fading from 2.37 to 2.65 Å.", "r²SCAN": 3.09, "PBEsol": 3.19, "RPBE": 2.36}, {"member": "about 7.5 N atoms per nm²", "note": "It has 8.2 per nm². From the bottom up, the repeat's layers of atoms around the N are 2 Co / 10 Si + 5 Co (over 1.5 Å) / 5 N + 4 Si / 5 Co + 5 Si (over 1.0 Å) / 5 Si, with 1.6, 2.5, 2.0 and 1.1 Å between their mean heights. The plane there that the fewest bonds between the leads' atoms cross has 32% as many as in the lower crystal, counting a bond as fading from 2.37 to 2.65 Å.", "r²SCAN": 2.12, "PBEsol": 2.24, "RPBE": 1.55}, {"member": "about 12 N atoms per nm²", "note": "It has 11.4 per nm². From the bottom up, the repeat's layers of atoms around the N are 5 Si / 5 Co + 5 Si (over 1.1 Å) / 1 Co / 8 Si + 7 N (over 2.5 Å) / 3 Co + 1 Si / 5 Co + 4 Si (over 0.8 Å) / 5 Si, with 1.2, 1.1, 1.6, 2.2, 1.2 and 1.1 Å between their mean heights. The plane there that the fewest bonds between the leads' atoms cross has 14% as many as in the lower crystal, counting a bond as fading from 2.37 to 2.65 Å.", "r²SCAN": 2.16, "PBEsol": 2.44, "RPBE": 1.6}], "agreement": {"margin": 0.05, "all methods": {"on_each_member's_sign": {"agree": 3, "disagree": 0}, "on_each_pair's_order": {"agree": 2, "disagree": 0, "too_close_to_tell": 1}}, "PBEsol against r²SCAN": {"on_each_member's_sign": {"agree": 3, "disagree": 0}, "on_each_pair's_order": {"agree": 2, "disagree": 0, "too_close_to_tell": 1}, "mean_difference": 0.167, "mean_absolute_difference_as_percent_of_the_mean_size": 6.8, "mean_absolute_difference_in_changes_between_members_as_percent_of_their_mean_size": 18.6}, "RPBE against r²SCAN": {"on_each_member's_sign": {"agree": 3, "disagree": 0}, "on_each_pair's_order": {"agree": 2, "disagree": 0, "too_close_to_tell": 1}, "mean_difference": -0.62, "mean_absolute_difference_as_percent_of_the_mean_size": 25.2, "mean_absolute_difference_in_changes_between_members_as_percent_of_their_mean_size": 17.5}}}]}